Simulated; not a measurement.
{"formula": "MnIn3O6", "space_group": "R-3", "property": "electronic permittivity and Born charges", "method": {"name": "HSE06 perturbation theory, with the ions held, on the structure from r²SCAN+U (U = 1.7 eV on Mn), in its magnetic order", "program": "dft", "known_error": "In our tests of HSE06 on 15 magnetic insulators, beside four in which it gave no value or didn't finish, the electronic permittivity was typically 6% from the measured one, and no crystal's mean error was much over 10%, except in two compounds of Eu, whose values were 20 and 51% too high."}, "notes": ["The indices and the reflectance, at normal incidence, hold well below the gap and above the vibrations, and the polarisability is by Clausius and Mossotti's relation. A single permittivity is a mean over directions, and the single index and the reflectance follow from the mean electronic permittivity. The principal indices are listed lowest first, and the birefringence is their spread.", "Tensors have x along a and y in the plane of a and b, and a Born tensor is that of the atom at its site's listed position, with a row for each direction of the field. An element's sites are numbered in the structure's order.", "The structure's stability wasn't tested in HSE06.", "The remaining notes are on the crystal's structure and ground state.", "In our tests on oxides of divalent Mn or Ni, the gap in r²SCAN with a U was mostly too narrow, by up to 1.8 eV.", "r²SCAN+U can choose the wrong magnetic order, or give one to a crystal that really has none."], "caution": "Some of these results are doubtful; see the notes after them.", "values": {"electronic_permittivity": 4.73, "refractive_index": 2.18, "principal_refractive_indices": [2.174, 2.174, 2.18], "birefringence": 0.006, "reflectance_below_the_gap": 0.137, "electronic_polarisability_Å3_per_formula_unit": 16.5, "electronic_permittivity_tensor": [[4.72, 0, 0], [0, 4.72, 0], [0, 0, 4.75]], "born_charges_e": [{"site": "Mn1", "mean": 4.09, "tensor": [[3.73, -0.01, 0], [0.01, 3.73, 0], [0, 0, 4.81]]}, {"site": "Mn2", "mean": 2.38, "tensor": [[2.64, 0.11, 0], [-0.11, 2.64, 0], [0, 0, 1.85]]}, {"site": "In", "mean": 3.4, "tensor": [[3.52, -0.18, 0.01], [-0.17, 3.25, 0.31], [-0.28, 0.23, 3.42]]}, {"site": "O1", "mean": -2.2, "tensor": [[-2.15, -0.15, 0.04], [-0.03, -1.95, -0.04], [0.16, 0.04, -2.51]]}, {"site": "O2", "mean": -2.27, "tensor": [[-2.02, 0.35, -0.36], [0.25, -2.78, 0.95], [-0.28, 0.92, -2.02]]}]}, "structure": {"cell": {"a": 9.092, "c": 10.446}, "sites": [["Mn", "3a", 0, 0, 0], ["Mn", "3b", 0, 0, 0.5], ["In", "18f", 0.0428, 0.268, 0.2053], ["O", "18f", 0.0232, 0.221, 0.4025], ["O", "18f", 0.0311, 0.1801, 0.886]], "relaxed_in": "r²SCAN+U (U = 1.7 eV on Mn)", "starting_structure": "a calculated one from the Alexandria database"}, "ground_state": {"method": "r²SCAN+U", "program": "dft", "energy_above_hull_meV_per_atom": 48, "magnetic_order": "ferromagnetic"}, "notes_on_the_results": {"notes": ["Where the gap without exact exchange is narrow or closed, as it is here, HSE06's electronic permittivity can be far off."]}, "run_times": {"this_property": ["HSE06 single point (20 atoms, 54 k-points, spin-polarised): 2.2 min on 16 vCPUs (AMD EPYC).", "HSE06 DFPT permittivity and Born charges with their ground state (20 atoms, 54 k-points, further k-points of its own for the field's response, spin-polarised): 8.7 min on 32 vCPUs (Intel Xeon).", "Together these used 5.2 vCPU-hours."]}}